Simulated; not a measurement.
{"formula": "La3ZnGaSe7", "space_group": "P6_3", "property": "point defect", "of": {"defect": "Ga vacancy"}, "method": {"name": "r²SCAN+rVV10 supercell at one k-point, searched from several starting structures in PBEsol, corrected for its size, and set against HSE06's band edges", "program": "VASP 6.6.1, with our DFT code for the band edges and the permittivity, and pydefect 0.10.1 for the correction", "known_error": "This sort of defect wasn't checked systematically, but donors' levels deeper than 0.1 eV were 0.4 eV from measured ones on average, and anion vacancies' 0.6 eV, and localised holes were up to 0.8 eV too deep; formation energies were 0.5 eV off for Schottky and Frenkel pairs, nearly all in halides, and a like calculation of neutral oxygen vacancies was 0.8 eV off."}, "notes": ["Charges from +3 to −3 were calculated, in a supercell of 48 atoms whose images lie 10.6 Å apart. There, at one mean-value k-point, away from Γ, VASP relaxed 42 defect structures with PBEsol, and then, with r²SCAN+rVV10, the best at each charge that the defect held. A relaxation stops, often at its first step in the second functional, once it is predicted to gain under 4 meV more in the first or 8 meV in the second, and that gain is counted. One that runs out of steps may have up to 50 meV left. The size correction (after Kumagai and Oba) uses a static permittivity of 15.5 to 16.6 by axis.", "The remaining notes are on the crystal's structure and ground state.", "The gap in r²SCAN+rVV10 is typically 20 to 30% too narrow, by our tests."], "caution": "Some of these results are doubtful; see the notes after them.", "values": {"host_band_gap_eV": 2.45, "stable_charges": [1, -1, -2, -3], "further_charges_may_be_stable": true, "transition_levels": [{"charges": "+1/-1", "above_valence_band_eV": 0.66, "below_conduction_band_eV": 1.79}, {"charges": "-1/-2", "above_valence_band_eV": null, "below_conduction_band_eV": null}, {"charges": "-2/-3", "above_valence_band_eV": 1.14, "below_conduction_band_eV": 1.32, "kind": "hole localised at the defect"}], "formation_energy_with_fermi_level_at_valence_band_top_eV": {"+1": 2.33, "-1": 3.66, "-2": 4.59, "-3": 5.72}, "formation_energy_with_fermi_level_in_mid_gap_eV": 2.04, "growth_for_these_energies": {"favours_the_defect": "most", "chemical_potentials_from_elements_at_0_K_eV": {"Ga": -1.1}, "in_equilibrium_with": ["solid ZnSe from the Materials Project", "solid ZnGa₂Se₄ from the Materials Project", "solid La₁₀Se₁₉ from the Materials Project"]}, "opposite_growth": {"chemical_potentials_from_elements_at_0_K_eV": {"Ga": -0.32}, "in_equilibrium_with": ["solid La₂Se₃ (structure by analogy)", "solid ZnSe from the Materials Project", "solid GaSe from the Materials Project"], "adds_to_formation_energy_eV": 0.78}, "unpaired_electrons": {"+1": 0, "-1": 0, "-2": 1, "-3": 0}, "capture_of_a_carrier": {"charge_before": -2, "captures": "electron", "zero_phonon_line_eV": 1.32, "relaxation_energy_eV": 0.42, "mean_phonon_energy_meV": 16, "huang_rhys_factor": 27.2, "classical_barrier_to_nonradiative_capture_eV": 0.47, "emission_peak_if_radiative_eV": 0.9, "emission_width_at_300_K_eV": 0.35}}, "structure": {"cell": {"a": 10.616, "c": 6.366}, "sites": [["La", "6c", 0.1458, 0.3744, 0], ["Zn", "2a", 0, 0, 0.4359], ["Ga", "2b", "1/3", "2/3", 0.5872], ["Se", "2b", "1/3", "2/3", 0.2146], ["Se", "6c", 0.0934, 0.5736, 0.7328], ["Se", "6c", 0.1007, 0.2547, 0.4677]], "relaxed_in": "r²SCAN+rVV10", "starting_structure": "a guess, made by putting other elements into another crystal's structure, and relaxing or resizing it with learned potentials"}, "ground_state": {"method": "r²SCAN+rVV10", "program": "our DFT code", "energy_above_hull_meV_per_atom": 0, "magnetic_order": "none"}, "notes_on_the_results": {"notes": ["Aligned by the mean electrostatic potential, HSE06's valence-band top lies 0.23 eV below r²SCAN+rVV10's, and its conduction-band bottom 0.21 eV above r²SCAN+rVV10's, whose gap is 2.01 eV with the supercell's settings. Unless it is said below, a deep level stays put while those edges move, so its depth changes by that edge's shift.", "The level (+1/−1) is where those two charges cross, but the charge 0 may be stable between them, since its hole might trap itself in so polar a crystal, and no distortion that would trap it was calculated. The charge of +1 may not be stable at all, since the state at a charge of 0 may lie lower. The level (−1/−2) isn't settled, since if the localised hole comes out too deep, it comes out too near the valence band. The crossing (−1/−3) doesn't depend on that, and lies 1.03 eV above the valence-band top. At the level (−2/−3) the hole is localised on a single Se (one with 3 La neighbours). Its energy is taken from the orbital that it empties, in the distorted cell with that orbital filled, since r²SCAN would spread it out, and moves with the valence-band top from r²SCAN to HSE06.", "At a charge of −3, its 4 nearest Se (at first 2.37 to 2.41 Å away) move about 0.05 Å outwards. At a charge of −1, its 4 nearest Se (at first 2.37 to 2.41 Å away) move by up to 0.2 Å outwards and 0.7 Å inwards, and two Se have formed a bond of 2.40 Å. At a charge of +1, one Se atom nearby moves 2.7 Å, into the empty site, and then has 3 Se at 2.51 to 2.61 Å. At a charge of −2 the defect has the localised hole. 58% of its orbital is on one Se, with 10% on another Se nearby. The first Se's 3 bonds to La, of 2.87 to 2.98 Å, lengthen by between 0.10 and 0.17 Å.", "At a charge of −2 the defect can capture an electron from the conduction-band bottom, which frees 1.32 eV. The atoms then move, by 4.3 amu^½ Å in mass-weighted distance, and give 0.42 eV to phonons, so the emission peaks at 0.90 eV. Of that relaxation, 0.14 eV is the correction for the cell's size, mostly for the ions' polarisation beyond it. The motion and its forces are only those within the cell. By the forces that set off that motion, the phonons' mean energy is 16 meV, and so the Huang–Rhys factor is 27. That makes the band 0.19 eV wide at half its height in the cold, and 0.35 eV at 300 K. The two states' parabolas cross 0.47 eV up, which is the classical barrier to capture without light. Any error in HSE06's gap passes into these energies. Stiff modes rule the phonons' mean energy, so the Huang–Rhys factor is a lower bound. In our tests in GaN, this method's emission peaks were 0.15 to 0.9 eV too low.", "At a charge of −1 or above, the vacancy's holes can bond the anions around it in many ways. So further starting structures brought those anions together, or moved one towards the empty site. The most promising new structures, if any, were also relaxed in r²SCAN+rVV10, and count where it finds them clearly lower. A still lower one isn't ruled out. Much of the conduction-band bottom lies on La, whose 4f levels r²SCAN+rVV10 misplaces, so the defect's levels are less sure than usual.", "These further numbers aren't settled. States at a charge of +3, +2 and 0 aren't counted, since this method can't put a further, loosely held hole on the same footing as the trapped first one. If they are counted, then by r²SCAN+rVV10's own states, at +3, +2, +1, 0, −1, −2 and −3, without the trapped one, (+3/+2) lies 0.09 eV above the valence-band top, (+2/+1) lies 0.46 eV above the valence-band top and the metastable (0/−1) lies 0.61 eV above the valence-band top.", "With the Fermi level at the conduction-band bottom, Zn on Ga's site and a distant vacancy of Zn together cost 2.0 eV less, so there this vacancy may turn into such a pair.", "These numbers aren't settled, and are only for information. Counted from the valence-band top, the runs put the level (−1/−2) at 0.93 eV.", "With the Fermi level less than 0.54 eV below the conduction-band bottom its energy is below zero, so it would form until it had pushed the Fermi level back.", "The charge −2 is stable by only 0.10 eV, which is within this method's error, so it may not be stable at all. At a charge of +1 it has in effect become Se on Ga's site beside a vacancy of Se. No barrier to that change was calculated, so a plain vacancy may persist, with other levels. Only the nearest neighbours are listed, so longer bonds may be left out. HSE06 often makes so wide a gap too narrow, by a few tenths of an eV or, in the widest, by over 2 eV, so levels may lie further from one edge or both than is given, and one just inside the true gap may be missed. The edges' error also passes into the formation energies of charged states, and of those with a shallow or localised carrier."]}, "run_times": {"this_property": ["Our DFT code, r²SCAN single point (24 atoms, 36 k-points): 31 s on 4 vCPUs (AMD EPYC).", "Our DFT code, r²SCAN single point (24 atoms, 96 k-points): 16 s on 16 vCPUs (AMD EPYC).", "Our DFT code, r²SCAN single point with band energies, 2 runs (24 atoms, 36 k-points): 29 s (bands at 37 k-points) and 53 s (bands at 55 k-points) on 16 vCPUs (AMD EPYC).", "Our DFT code, r²SCAN single point with band energies, 2 runs (24 atoms): 40 s (36 k-points, bands at 6 k-points) and 63 s (45 k-points, bands at 4 k-points) on 4 vCPUs.", "Our DFT code, HSE06 single point with band energies (24 atoms, 36 k-points, bands at 3 k-points): 8.3 min on 32 vCPUs (Intel Xeon).", "Our DFT code, r²SCAN DFPT Γ-point phonons, permittivity and Born charges with their ground state (24 atoms, 45 k-points, further k-points of its own for the field's response): 7.8 min on 16 vCPUs (Intel Xeon).", "pydefect, finite-size charge corrections, 56 runs: 2 to 6 s each on 4 vCPUs, summing to 2.5 min.", "Its runs, timed or not, include those on the perfect crystal, and any on an element, but not those behind its hull of competing phases."]}}